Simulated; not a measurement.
{"formula": "CsVCl3", "space_group": "P6_3/mmc", "property": "relaxed structure and formation energy", "method": {"name": "r²SCAN+U+rVV10 (U = 1 eV on V)", "program": "dft", "known_error": "On oxides and halides with a U in our tests, it missed measured formation enthalpies by 0.03 eV per atom and volumes by 2% on average. Its competing phases and elements may have used one too. Put on one zero, their energies agreed within 0.13 meV per atom in nine of ten, but about one magnetic run in fifty ended in another state."}, "notes": ["A learned potential took the relaxation's first steps, and DFT finished it. No distortion of lower symmetry was looked for, except any that an order of spins or orbitals brings, so the crystal may be unstable against one.", "The hull is built from a list of measured and predicted phases of these elements, in the same method. Most of those were relaxed by a learned potential and then loosely by DFT, which in a few left the potential's cell as it was.", "The energies of the metals with a U, and of O₂, F₂ and Cl₂, each have a shift that is fitted to measured formation enthalpies.", "The formation energy is relative to bcc Cs, V's fitted energy and Cl₂'s fitted energy.", "Its gap is called direct or indirect in the zone of the magnetic cell, which is twice as large as the crystal's primitive cell and folds its bands.", "In our tests on five chlorides and bromides, the gap in r²SCAN with a U was up to 1.5 eV too narrow.", "r²SCAN+U+rVV10 can choose the wrong magnetic order, or give one to a crystal that really has none."], "structure": {"cell": {"a": 7.182, "c": 6.005}, "sites": [["Cs", "2c", "1/3", "2/3", 0.25], ["V", "2a", 0, 0, 0], ["Cl", "6h", 0.8404, 0.6808, 0.25]], "relaxed_in": "r²SCAN+U+rVV10 (U = 1 eV on V)", "before_relaxation": {"source": "a measured one from the Crystallography Open Database", "space_group": "P6_3/mmc", "cell": {"a": 7.187, "c": 5.989}, "sites": [["Cs", "2c", "1/3", "2/3", 0.25], ["V", "2a", 0, 0, 0], ["Cl", "6h", 0.841, 0.682, 0.25]]}}, "values": {"formation_energy_eV_per_atom": -1.98, "energy_above_hull_meV_per_atom": 0, "band_gap_eV": 3.33, "gap_is_direct": true, "least_direct_gap_eV": 3.33, "density_g_per_cm3": 3.59, "volume_Å3_per_atom": 26.82, "magnetic_order": "antiferromagnetic", "kind_of_order_is_decided_in_this_method": true, "net_moment_μB_per_formula_unit": 0.0, "dimensions_of_bonding": 3, "is_polar": false, "nearest_neighbours_Å": {"V–Cl": 2.49, "Cs–Cl": 3.59}, "neighbours": {"Cs": "12 Cl (6 at 3.59 and 6 at 3.70 Å) [CsCl₁₂ anticuboctahedron]", "V": "6 Cl at 2.49 Å and 2 V at 3.00 Å [VCl₆ octahedron]", "Cl": "2 V at 2.49 Å (74° apart) and 4 Cs (2 at 3.59 and 2 at 3.70 Å)"}, "lowest_mixture_of_other_formulas": [{"formula": "Cs2VCl4", "space_group": "I4/mmm", "share_of_atoms": 0.6, "formation_energy_eV_per_atom": -2.044, "structure_is_by_analogy": true}, {"formula": "CsV4Cl9", "space_group": "I4_1/a", "share_of_atoms": 0.4, "formation_energy_eV_per_atom": -1.73, "structure_is_by_analogy": true}], "energy_above_that_mixture_meV_per_atom": -62}, "measured": ["Measured at an unlisted temperature: a = 7.187 Å and c = 5.989 Å (Hauser et al., Journal of Solid State Chemistry 56, 343, 1985; COD 1530070). The relaxed volume is 0.1% larger. In the measured cell, the relaxed fractional coordinates put every atom within 0.01 Å of its measured place.", "The measured magnetic order is antiferromagnetic, at low temperature (quoted by Manuel et al., Physical Review B, 2011).", "The measured ordered moment of its V atoms is 1.97 μB, extrapolated to 0 K, by neutron scattering (quoted by Collins and Petrenko, arXiv:cond-mat/9706153, 1997).", "The measured Néel temperature is 13.8 K, by neutron scattering (quoted by Collins and Petrenko, arXiv:cond-mat/9706153, 1997).", "A real order can be non-collinear, or repeat over a longer distance than any of the few arrangements that are calculated.", "An ordered moment that is measured by neutrons includes the orbital part, and in an antiferromagnet is lowered by zero-point fluctuations of the spins, while a calculated one is the spin within a sphere.", "Measured: volume 27.28 Å³/atom (diffraction).", "Measured: volume 26.79 Å³/atom (diffraction)."], "notes_on_the_results": {"notes": ["Through its 6 Cl, V shares faces with 2 V. That count leaves out Cs.", "An estimate puts this formula's other structure higher. It rests on a stored DFT result in the DFT code's r²SCAN+U, shifted by a fit to the scale of the DFT code's r²SCAN+U+rVV10. Only the shift depends on a structure that a learned potential relaxed. The nearest is in space group R-3m, and is estimated to lie about 10 meV per atom higher.", "The relaxed crystal is itself among the listed phases, one from the Materials Project, and the Materials Project or the COD lists a sample in its space group.", "Occupations of the d shells' natural orbitals, out of 1 for each spin, with U = 1 eV on V: V, majority 0.99 × 2, 0.96, 0.16 × 2 and minority 0.13 × 2, 0.07, 0.04 × 2."]}, "run_times": {"relaxation_and_ground_state": ["r²SCAN+U+rVV10 single point, 5 runs (spin-polarised): from 8 s (10 atoms, 36 k-points) to 17 s (20 atoms, 32 k-points, light settings) on 4 vCPUs (AMD EPYC), summing to 55 s.", "r²SCAN+U+rVV10 single point, 4 runs (20 atoms, spin-polarised): from 8 s (32 k-points, light settings) to 13 s (72 k-points) on 16 vCPUs (AMD EPYC), summing to 40 s.", "r²SCAN+U+rVV10 relaxation (10 atoms, 36 k-points, spin-polarised, 5 steps): 20 s on 4 vCPUs (AMD EPYC).", "r²SCAN+U+rVV10 relaxation (20 atoms, 18 k-points, spin-polarised, 5 steps): 14 s on 16 vCPUs (AMD EPYC).", "r²SCAN+U+rVV10 single point (10 atoms, 4×4×4 k-mesh, light settings): 8 s on 4 vCPUs (AMD EPYC).", "r²SCAN+U+rVV10 single point with band energies, 2 runs (20 atoms, 72 k-points, spin-polarised): 16 s (bands at 16 k-points) and 26 s (bands at 58 k-points) on 16 vCPUs (AMD EPYC).", "Together these used 31 vCPU-minutes."]}}